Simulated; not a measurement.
{"formula": "Ca5MgS6", "space_group": "C2/m", "property": "dielectric response", "method": {"name": "r²SCAN perturbation theory, at 0 K", "program": "dft", "known_error": "In our tests against measurements, in r²SCAN, electronic permittivities of main-group and closed-shell compounds were typically 4% too high (65 crystals), and static ones under 20 were 4% off (85, mostly measured at room temperature)."}, "notes": ["The indices and the reflectance, at normal incidence, hold well below the gap and above the vibrations, and the polarisability is by Clausius and Mossotti's relation. A single permittivity is a mean over directions, and the single index and the reflectance follow from the mean electronic permittivity. The principal indices are listed lowest first, and the birefringence is their spread.", "Tensors have x along a and y in the plane of a and b, and a Born tensor is that of the atom at its site's listed position, with a row for each direction of the field. An element's sites are numbered in the structure's order.", "The listed frequencies are harmonic, at Γ and transverse, with each degenerate set given once. Stability away from Γ wasn't calculated.", "The remaining notes are on the crystal's structure and ground state.", "The gap in r²SCAN is typically 20 to 30% too narrow, by our tests."], "caution": "Some of these results are doubtful; see the notes after them.", "values": {"static_permittivity": 12.6, "electronic_permittivity": 4.66, "ionic_permittivity": 7.94, "refractive_index": 2.16, "principal_refractive_indices": [2.159, 2.16, 2.16], "birefringence": 0.001, "reflectance_below_the_gap": 0.135, "electronic_polarisability_Å3_per_formula_unit": 35.0, "static_permittivity_tensor": [[12.6, 0, 0.1], [0, 12.5, 0], [0.1, 0, 12.7]], "electronic_permittivity_tensor": [[4.66, 0, 0], [0, 4.66, 0], [0, 0, 4.66]], "born_charges_e": [{"site": "Ca1", "mean": 2.33, "tensor": [[2.36, 0, 0.05], [0, 2.27, 0], [0.04, 0, 2.37]]}, {"site": "Ca2", "mean": 2.33, "tensor": [[2.29, 0, -0.03], [0, 2.34, 0], [-0.02, 0, 2.36]]}, {"site": "Ca3", "mean": 2.32, "tensor": [[2.35, 0, 0], [0, 2.36, 0], [0, 0, 2.26]]}, {"site": "Mg", "mean": 2.38, "tensor": [[2.38, 0, 0], [0, 2.37, 0], [0, 0, 2.4]]}, {"site": "S1", "mean": -2.33, "tensor": [[-2.33, 0, 0.01], [0, -2.34, 0], [0.01, 0, -2.33]]}, {"site": "S2", "mean": -2.34, "tensor": [[-2.34, 0, -0.01], [0, -2.34, 0.01], [0, 0.01, -2.34]]}], "infrared_active_frequencies_cm-1": [147, 152, 157, 163, 166, 167, 188, 195, 195, 218, 223, 238, 241, 260, 263, 265, 270, 290], "permittivity_that_each_adds": [0.22, 0.17, 0.37, 0.17, 0.38, 0.08, 1.08, 1.19, 1.45, 0.04, 0.17, 0.48, 0.27, 0.62, 0.36, 0.7, 0.18, 0.01], "other_optical_frequencies_cm-1": [148, 155, 164, 168, 173, 174, 219, 220, 223, 224, 241, 257, 271, 272, 283], "highest_polar_longitudinal_frequency_cm-1": 362}, "structure": {"cell": {"a": 6.885, "b": 11.929, "c": 6.882, "beta": 109.48}, "sites": [["Ca", "2a", 0, 0, 0], ["Ca", "4g", 0, 0.3327, 0], ["Ca", "4h", 0, 0.1664, 0.5], ["Mg", "2d", 0, 0.5, 0.5], ["S", "4i", 0.2592, 0, 0.7421], ["S", "8j", 0.2426, 0.3387, 0.7439]], "relaxed_in": "r²SCAN", "starting_structure": "a calculated one from the Alexandria database"}, "ground_state": {"method": "r²SCAN", "program": "dft", "energy_above_hull_meV_per_atom": 24, "magnetic_order": "none"}, "notes_on_the_results": {"notes": ["The k-mesh may be coarse for the vibrations. It wasn't refined further, since a small error in their forces would change the static permittivity by under 4%.", "Of the 7.94 that the ions add to the mean permittivity, 1.45 comes from the vibration at 195 cm⁻¹ (kinetic energy 74% S and 24% Ca), 1.19 from that at 195 cm⁻¹ (67% S and 30% Ca) and 1.08 from that at 188 cm⁻¹ (74% S and 26% Ca). The lowest vibration that adds 0.1 or more is at 147 cm⁻¹ (46% Ca, 43% Mg and 11% S), and adds 0.22. The polar vibrations' mean frequency, weighted by what each adds and taken over inverse squares, is 199 cm⁻¹.", "The lowest optical vibration's kinetic energy is 46% Ca, 43% Mg and 11% S, and the highest one's 83% Ca and 15% Mg.", "The structure's symmetry forbids piezoelectricity."]}, "run_times": {"this_property": ["r²SCAN DFPT Γ-point phonons, permittivity and Born charges with their ground state (12 atoms, 36 k-points, further k-points of its own for the field's response): 32 s on 16 vCPUs (AMD EPYC)."]}}